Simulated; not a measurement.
{"series": "A free film of a compound in the phase cubic P-43m (the rhombohedral R3m phase before any strain) with (111) faces, 5 layers of cations thick, at its crystal's own lattice, bare", "what_changes": "the compound", "about": "These values are gathered from the members' own records, and the series may have further members that aren't given here. A pair of members is compared in the methods that have both. The methods disagree on it if two put it in opposite orders, each by more than any stated margin, and it's otherwise too close to tell if one is within that margin. Signs are counted likewise. A percentage is null where the mean size is within the margin. Agreement between methods doesn't show that they're right.", "quantities": [{"quantity": "the mean surface energy of its two faces, in J/m²", "methods_and_checks": ["Single points, in VASP unless another code is named, on r²SCAN+rVV10 structures that the learned potential PET-MAD searched, at 0 K with static nuclei. One-shot HSE06 is HSE06's energy and levels on r²SCAN+rVV10's orbitals, without self-consistency. r²SCAN+rVV10's bare surface energies, as means over Wulff shapes, against 17 measured on oxides, nearly all by calorimetry on powders: 28% off on average (our mark is 25%), and 7 are too large in size; the changes between them are 79% off (mark 50%), and 37 of 49 go the right way. This missed our marks. The measurements disagree too: monoclinic ZrO2 has 3.45 J/m² by its heat of solution (Radha et al., 2009), and 1.93 by that of adsorbing water (Drazin and Castro, 2015). r²SCAN+rVV10's shifts of the outer atoms, against 18 from diffraction on TiO2, Al2O3, MgO and ZnO: 64% off on average (our mark is 40%), and 12 are too large in size; 16 of 18 have the right sign. This missed our marks. A search with twice the effort, from another seed, found a lower form, by over 0.02 J/m², in 0 of 40 bare films that keep their phase. The largest gain was 0.00 J/m², or 0% of their mean surface energy. The records give the forms so found, but a film with no such start may have missed as much."], "members": [{"member": "HfO2", "note": "It keeps its phase only while its symmetry is held. Its cut leaves two unlike faces.", "r²SCAN+rVV10": 1.484, "r²SCAN": 1.236, "PBEsol": 1.176, "LDA": 1.423, "one-shot HSE06": 1.124}, {"member": "ZrO2", "note": "It keeps its phase only while its symmetry is held. Its cut leaves two unlike faces.", "r²SCAN+rVV10": 1.393, "r²SCAN": 1.164, "PBEsol": 1.133, "LDA": 1.367, "one-shot HSE06": 1.087}], "agreement": {"margin": 0.02, "all methods": {"on_each_member's_sign": {"agree": 2, "disagree": 0}, "on_each_pair's_order": {"agree": 1, "disagree": 0}}, "r²SCAN against r²SCAN+rVV10": {"on_each_member's_sign": {"agree": 2, "disagree": 0}, "on_each_pair's_order": {"agree": 1, "disagree": 0}, "mean_difference": -0.239, "mean_absolute_difference_as_percent_of_the_mean_size": 16.6, "mean_absolute_difference_in_changes_between_members_as_percent_of_their_mean_size": 20.9}, "PBEsol against r²SCAN+rVV10": {"on_each_member's_sign": {"agree": 2, "disagree": 0}, "on_each_pair's_order": {"agree": 1, "disagree": 0}, "mean_difference": -0.284, "mean_absolute_difference_as_percent_of_the_mean_size": 19.7, "mean_absolute_difference_in_changes_between_members_as_percent_of_their_mean_size": 52.7}, "LDA against r²SCAN+rVV10": {"on_each_member's_sign": {"agree": 2, "disagree": 0}, "on_each_pair's_order": {"agree": 1, "disagree": 0}, "mean_difference": -0.0435, "mean_absolute_difference_as_percent_of_the_mean_size": 3.0, "mean_absolute_difference_in_changes_between_members_as_percent_of_their_mean_size": 38.5}, "one-shot HSE06 against r²SCAN+rVV10": {"on_each_member's_sign": {"agree": 2, "disagree": 0}, "on_each_pair's_order": {"agree": 1, "disagree": 0}, "mean_difference": -0.333, "mean_absolute_difference_as_percent_of_the_mean_size": 23.1, "mean_absolute_difference_in_changes_between_members_as_percent_of_their_mean_size": 59.3}}}, {"quantity": "the film's energy over the compound's usual crystal, in meV per cation", "methods_and_checks": ["Single points, in VASP unless another code is named, on r²SCAN+rVV10 structures that the learned potential PET-MAD searched, at 0 K with static nuclei. One-shot HSE06 is HSE06's energy and levels on r²SCAN+rVV10's orbitals, without self-consistency. r²SCAN+rVV10's bare surface energies, as means over Wulff shapes, against 17 measured on oxides, nearly all by calorimetry on powders: 28% off on average (our mark is 25%), and 7 are too large in size; the changes between them are 79% off (mark 50%), and 37 of 49 go the right way. This missed our marks. The measurements disagree too: monoclinic ZrO2 has 3.45 J/m² by its heat of solution (Radha et al., 2009), and 1.93 by that of adsorbing water (Drazin and Castro, 2015). r²SCAN+rVV10's shifts of the outer atoms, against 18 from diffraction on TiO2, Al2O3, MgO and ZnO: 64% off on average (our mark is 40%), and 12 are too large in size; 16 of 18 have the right sign. This missed our marks. A search with twice the effort, from another seed, found a lower form, by over 0.02 J/m², in 0 of 40 bare films that keep their phase. The largest gain was 0.00 J/m², or 0% of their mean surface energy. The records give the forms so found, but a film with no such start may have missed as much."], "members": [{"member": "HfO2", "note": "It keeps its phase only while its symmetry is held. Its cut leaves two unlike faces.", "r²SCAN+rVV10": 563.3, "r²SCAN": 518.9, "PBEsol": 481.8, "LDA": 522.0, "one-shot HSE06": 496.3}, {"member": "ZrO2", "note": "It keeps its phase only while its symmetry is held. Its cut leaves two unlike faces.", "r²SCAN+rVV10": 480.7, "r²SCAN": 439.9, "PBEsol": 419.3, "LDA": 449.9, "one-shot HSE06": 432.5}], "agreement": {"margin": 3.0, "all methods": {"on_each_member's_sign": {"agree": 2, "disagree": 0}, "on_each_pair's_order": {"agree": 1, "disagree": 0}}, "r²SCAN against r²SCAN+rVV10": {"on_each_member's_sign": {"agree": 2, "disagree": 0}, "on_each_pair's_order": {"agree": 1, "disagree": 0}, "mean_difference": -42.6, "mean_absolute_difference_as_percent_of_the_mean_size": 8.2, "mean_absolute_difference_in_changes_between_members_as_percent_of_their_mean_size": 4.4}, "PBEsol against r²SCAN+rVV10": {"on_each_member's_sign": {"agree": 2, "disagree": 0}, "on_each_pair's_order": {"agree": 1, "disagree": 0}, "mean_difference": -71.4, "mean_absolute_difference_as_percent_of_the_mean_size": 13.7, "mean_absolute_difference_in_changes_between_members_as_percent_of_their_mean_size": 24.3}, "LDA against r²SCAN+rVV10": {"on_each_member's_sign": {"agree": 2, "disagree": 0}, "on_each_pair's_order": {"agree": 1, "disagree": 0}, "mean_difference": -36.0, "mean_absolute_difference_as_percent_of_the_mean_size": 6.9, "mean_absolute_difference_in_changes_between_members_as_percent_of_their_mean_size": 12.7}, "one-shot HSE06 against r²SCAN+rVV10": {"on_each_member's_sign": {"agree": 2, "disagree": 0}, "on_each_pair's_order": {"agree": 1, "disagree": 0}, "mean_difference": -57.6, "mean_absolute_difference_as_percent_of_the_mean_size": 11.0, "mean_absolute_difference_in_changes_between_members_as_percent_of_their_mean_size": 22.8}}}, {"quantity": "the film's gap, in eV", "methods_and_checks": ["Single points, in VASP unless another code is named, on r²SCAN+rVV10 structures that the learned potential PET-MAD searched, at 0 K with static nuclei. One-shot HSE06 is HSE06's energy and levels on r²SCAN+rVV10's orbitals, without self-consistency. The crystals' ionisation energies in HSE06, one-shot or self-consistent, against 9 from photoemission on oxides and GaN: 7% off on average (our mark is 10%), and 3 are too large in size; the changes between them are 71% off (mark 50%), and 24 of 27 go the right way. This missed our marks. A search with twice the effort, from another seed, found a lower form, by over 0.02 J/m², in 0 of 40 bare films that keep their phase. The largest gain was 0.00 J/m², or 0% of their mean surface energy. The records give the forms so found, but a film with no such start may have missed as much. One-shot gaps are wider than self-consistent ones by 10% in TiO2, 32% in CeO2, and within 5% of them in our other compounds that had both."], "members": [{"member": "HfO2", "note": "It keeps its phase only while its symmetry is held. Its cut leaves two unlike faces.", "r²SCAN+rVV10": 4.43, "one-shot HSE06": 5.68}, {"member": "ZrO2", "note": "It keeps its phase only while its symmetry is held. Its cut leaves two unlike faces.", "r²SCAN+rVV10": 4.12, "one-shot HSE06": 5.37}], "agreement": {"margin": 0.05, "one-shot HSE06 against r²SCAN+rVV10": {"on_each_member's_sign": {"agree": 2, "disagree": 0}, "on_each_pair's_order": {"agree": 1, "disagree": 0}, "mean_difference": 1.25, "mean_absolute_difference_as_percent_of_the_mean_size": 29.2, "mean_absolute_difference_in_changes_between_members_as_percent_of_their_mean_size": 0.0}}}, {"quantity": "the crystal's ionisation energy through the film's faces, as their mean, in eV", "methods_and_checks": ["Single points, in VASP unless another code is named, on r²SCAN+rVV10 structures that the learned potential PET-MAD searched, at 0 K with static nuclei. One-shot HSE06 is HSE06's energy and levels on r²SCAN+rVV10's orbitals, without self-consistency. The crystals' ionisation energies in HSE06, one-shot or self-consistent, against 9 from photoemission on oxides and GaN: 7% off on average (our mark is 10%), and 3 are too large in size; the changes between them are 71% off (mark 50%), and 24 of 27 go the right way. This missed our marks. A search with twice the effort, from another seed, found a lower form, by over 0.02 J/m², in 0 of 40 bare films that keep their phase. The largest gain was 0.00 J/m², or 0% of their mean surface energy. The records give the forms so found, but a film with no such start may have missed as much. One-shot gaps are wider than self-consistent ones by 10% in TiO2, 32% in CeO2, and within 5% of them in our other compounds that had both."], "members": [{"member": "HfO2", "note": "It keeps its phase only while its symmetry is held. Its cut leaves two unlike faces.", "r²SCAN+rVV10": 7.71, "one-shot HSE06": 8.41}, {"member": "ZrO2", "note": "It keeps its phase only while its symmetry is held. Its cut leaves two unlike faces.", "r²SCAN+rVV10": 7.61, "one-shot HSE06": 8.34}], "agreement": {"margin": 0.05, "one-shot HSE06 against r²SCAN+rVV10": {"on_each_member's_sign": {"agree": 2, "disagree": 0}, "on_each_pair's_order": {"agree": 1, "disagree": 0}, "mean_difference": 0.715, "mean_absolute_difference_as_percent_of_the_mean_size": 9.3, "mean_absolute_difference_in_changes_between_members_as_percent_of_their_mean_size": 30.0}}}, {"quantity": "the mean surface stress, in N/m", "methods_and_checks": ["Single points, in VASP unless another code is named, on r²SCAN+rVV10 structures that the learned potential PET-MAD searched, at 0 K with static nuclei. One-shot HSE06 is HSE06's energy and levels on r²SCAN+rVV10's orbitals, without self-consistency. It hasn't been checked against measurements. A search with twice the effort, from another seed, found a lower form, by over 0.02 J/m², in 0 of 40 bare films that keep their phase. The largest gain was 0.00 J/m², or 0% of their mean surface energy. The records give the forms so found, but a film with no such start may have missed as much."], "members": [{"member": "HfO2", "note": "It keeps its phase only while its symmetry is held. Its cut leaves two unlike faces.", "r²SCAN+rVV10": 5.98}, {"member": "ZrO2", "note": "It keeps its phase only while its symmetry is held. Its cut leaves two unlike faces.", "r²SCAN+rVV10": 5.27}]}]}